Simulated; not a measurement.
{"formula": "CuMgInTe3", "space_group": "Cm", "property": "point defect", "of": {"defect": "Mn on Mg's site"}, "method": {"name": "HSE06 supercell at one k-point, with the atoms held where r²SCAN+rVV10 left them after a search in PBEsol, and corrected for its size", "program": "VASP 6.6.1, with our DFT code for the band gap and the permittivities, and pydefect 0.10.1 for the correction", "known_error": "Twelve levels of V to Ni in five semiconductors, none an oxide or halide, lay 0.2 eV too near the valence band on average and up to 0.75."}, "notes": ["Charges from +3 to −3 were calculated, in a supercell of 48 atoms whose images lie 10.9 Å apart. There, at one mean-value k-point, away from Γ, VASP relaxed 36 defect structures with PBEsol, and then, with r²SCAN+rVV10, the best at each charge that the defect held. A relaxation stops, often at its first step in the second functional, once it is predicted to gain under 4 meV more in the first or 8 meV in the second, and that gain is counted. One that runs out of steps may have up to 50 meV left. The size correction (after Kumagai and Oba) uses a static permittivity of 10.5 to 11.0 by axis.", "Where Mn has a partly filled d or f shell, its levels are less sure, since its structures and spins come from semilocal functionals, and a hybrid too can misplace such a shell.", "Only the nearest neighbours are listed, so longer bonds may be left out.", "The remaining notes are on the crystal's structure and ground state.", "r²SCAN+rVV10 puts Cu's and Ag's filled d levels too high, so such a compound's gap is typically 0.6 to 1.1 eV too narrow, and can close.", "With spin–orbit coupling a gap in r²SCAN+rVV10 is usually too narrow, so it needn't be nearer the real one than the gap without."], "structure": {"cell": {"a": 14.748, "b": 4.443, "c": 6.277, "beta": 115.18}, "sites": [["Cu", "2a", 0, 0, 0], ["Mg", "2a", 0.3384, 0, 0.3245], ["In", "2a", 0.6631, 0, 0.6373], ["Te", "2a", 0.1572, 0, 0.9131], ["Te", "2a", 0.4985, 0, 0.2042], ["Te", "2a", 0.8448, 0, 0.5957]], "relaxed_in": "r²SCAN+rVV10", "starting_structure": "a calculated one, made by putting other elements into a structure from the Materials Project or the Crystallography Open Database and relaxing it with the learned potential PET-OMat"}, "values": {"host_band_gap_eV": 1.42, "stable_charges": [0], "transition_levels": []}, "ground_state": {"method": "r²SCAN+rVV10", "program": "our DFT code", "energy_above_hull_meV_per_atom": 27, "magnetic_order": "none"}, "notes_on_the_results": {"notes": ["VASP then ran HSE06 on four of the defect's structures and on the perfect cell, with the atoms held. Those are the states that were stable in r²SCAN or might become so, with any other spin that lay lowest in PBEsol but that neither of the two could hold, and the hybrid hasn't tested any other charge. The valence-band top is the perfect cell's highest level, moved by r²SCAN's step from its k-point to the true top, and the gap of 1.4 eV is HSE06's by our DFT code. These values leave out spin–orbit coupling, which narrows the ground state's gap by 0.12 eV.", "The defect is neutral at every Fermi level, with no level found in the gap. No positive state was found to be stable in the gap (though the crossing (+1/0) lies only 0.37 eV inside the valence band). No negative state was found to be stable in the gap.", "Counting from the valence-band top, the study from r²SCAN+rVV10's energies, in the same gap, has no level in the gap.", "At a charge of 0, with five unpaired electrons and 98% of the atoms' spin on one Mn, it has 4 Te at 2.72 to 2.77 Å, where Mg had 4 Te at 2.77 to 2.82 Å.", "In HSE06 some of the charge is in a band at a charge of +3, so that state is left out."]}, "run_times": {"this_property": ["Our DFT code, r²SCAN single point, 2 runs (6 atoms): 12 s (48 k-points) and 22 s (192 k-points) on 4 vCPUs (AMD EPYC).", "Our DFT code, r²SCAN single point with band energies, 2 runs (6 atoms, 135 k-points): 18 s (bands at 22 k-points) and 35 s (bands at 164 k-points) on 4 vCPUs (AMD EPYC).", "Our DFT code, HSE06 single point with band energies (6 atoms, 72 k-points, bands at 3 k-points): 80 s on 16 vCPUs (AMD EPYC).", "Our DFT code, r²SCAN single point with band energies (6 atoms, 135 k-points, bands at 4 k-points): 12 s on 4 vCPUs (Intel Xeon 6975P-C).", "Our DFT code, r²SCAN DFPT Γ-point phonons, permittivity and Born charges with their ground state (6 atoms, 135 k-points, further k-points of its own for the field's response): 4.6 min on 4 vCPUs (Intel Xeon 6975P-C).", "pydefect, finite-size charge corrections, 43 runs: 1 to 3 s each on 4 vCPUs, summing to 1.7 min.", "Its runs, timed or not, include those on the perfect crystal, and the semilocal search for the defect's structures."]}}